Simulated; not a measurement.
{"material": "amorphous B₀.₉Ti₀.₁O₁.₅₅ on GaP", "family": "amorphous insulators on silicon, germanium and other cubic channels", "design": {"channel": "GaP", "host": "B", "guest": "Ti", "share": 0.1, "nitrogen": 0}, "what": "one periodic stack of amorphous B₀.₉Ti₀.₁O₁.₅₅ and GaP(001), with two interfaces", "formula": "Ga48Ti6B52O102P40", "method": "A stack is periodic, with two abrupt interfaces on GaP(001), and has no native oxide, interlayer, hydrogen or fixed charge. Both of the channel's faces end in Ga. The insulator has just enough extra anions to take the electrons of the faces' cut bonds. The insulator was melted and quenched between the faces by the learned potential PET-MAD, with every mass set to 25 u, under restraints that keep the channel whole, its back bonds free of anions, the anions apart and the film unpolarised. Then r²SCAN relaxed it for up to about eight steps at one k-point, with the channel's inner planes held, and lined up the two sides by the potentials at their atoms. The insulator's edges are medians over 6 cells of the glass alone, which PET-MAD quenched and r²SCAN relaxed. They are from PBE0 with 1/ε∞ of exact exchange, in one snapshot of PET-MAD's zero-point and 300 K vibrations. The channel's edges are HSE06's at r²SCAN's lattice, with the valence edge raised as spin–orbit coupling raises r²SCAN's. The code is our DFT code, but for the channel's lattice and spin–orbit shift and the glass's ε∞, which are VASP's.", "check_against_measurements": {"summary": "This method failed its check, against internal photoemission from one group on 12 channels and photoemission from seven groups on silicon. Between channels, a change in the insulator's conduction edge over the channel's valence edge was 0.68 eV off (root mean square), where 0.5 was allowed and predicting no change gives 0.70. A change of insulator was 0.69 eV off for electrons, against 0.64, and 0.87 for holes, against 0.92. Without silica, both were about twice as far off as predicting no change. Against internal photoemission, the conduction edges of insulators other than silica lay 0.5 eV too low on silicon, on average, and 0.5 eV too high on germanium. Barriers for holes were 0.7 eV too high on average, and Al₂O₃'s and HfO₂'s on silicon 0.9 to 2.3 eV too high. Nine of the alloy channels weren't compared, SiGe among them. The channel's gap, which the barrier for electrons subtracts, is unchecked, as are the density, the permittivity and the bonds.", "properties": {}}, "caveats": ["The potential feels no long-range field, and it sets where the ions near the interface end up, and so the interface's dipole. Melting eight pairs again in r²SCAN moved their mean barriers by up to 0.7 eV, and the standard errors leave that out.", "A stack has a gap if r²SCAN gives it over 0.3 eV at its one k-point. The others are averaged in, and the mean is unsound if they are the majority.", "By our own rule, a cell is partly crystallised if its cations' strongest Bragg peak is over half a perfect crystal's. Glassy ones have 0.15 to 0.4 of it, and some lie between.", "The hybrid's gaps of these glasses can miss those of real films by about 2 eV either way. Silica's is 9.9 eV against a measured 8.9 (Afanas'ev and Stesmans, 2000)."], "this_stack": {"electron_barrier_ev": 3.026, "hole_barrier_ev": 3.409, "r2scan_gap_at_one_k_point_ev": 1.981}, "mean_of_all_stacks": {"electron_barrier_ev": 2.242, "hole_barrier_ev": 4.193, "percent_with_a_gap": 90.0}, "partly_crystallised": false, "strongest_bragg_peak_of_the_cations": 0.202, "mean_atom_of_the_channel_faces": {"bonds_to_insulator_anions": 2.188, "bonds_to_insulator_cations": 0.062, "bonds_along_the_face": 0.0, "share_with_under_four_bonds": 0.0}, "largest_force_left_ev_angstrom": 0.125, "quench_ps": 13.8, "structure_from_learned_potential": {"lattice_angstrom": [[10.9, 0.0, 0.0], [0.0, 10.9, 0.0], [0.0, 0.0, 33.648]], "sites_fractional": [["Ga", 0.0049, 0.9904, 0.4075], ["Ga", 0.2785, 0.2793, 0.4078], ["Ga", 0.0024, 0.5061, 0.3997], ["Ga", 0.2367, 0.7381, 0.3966], ["Ga", 0.4789, 0.9872, 0.4061], ["Ga", 0.7862, 0.2645, 0.404], ["Ga", 0.4974, 0.4963, 0.3942], ["Ga", 0.7258, 0.7339, 0.4076], ["P", 0.1326, 0.3761, 0.365], ["P", 0.3744, 0.1296, 0.3658], ["P", 0.1209, 0.8753, 0.3617], ["P", 0.3728, 0.623, 0.3585], ["P", 0.6351, 0.3656, 0.3638], ["P", 0.8897, 0.1247, 0.3652], ["P", 0.6228, 0.8777, 0.3668], ["P", 0.8672, 0.6297, 0.3649], ["Ga", 0.0061, 0.2512, 0.3239], ["Ga", 0.251, 0.003, 0.3241], ["Ga", 0.9955, 0.7493, 0.3234], ["Ga", 0.247, 0.4969, 0.3214], ["Ga", 0.5011, 0.2454, 0.3238], ["Ga", 0.7521, 0.0012, 0.3259], ["Ga", 0.5039, 0.7561, 0.3232], ["Ga", 0.7515, 0.5005, 0.3235], ["P", 0.125, 0.125, 0.2834], ["P", 0.375, 0.375, 0.2834], ["P", 0.125, 0.625, 0.2834], ["P", 0.375, 0.875, 0.2834], ["P", 0.625, 0.125, 0.2834], ["P", 0.875, 0.375, 0.2834], ["P", 0.625, 0.625, 0.2834], ["P", 0.875, 0.875, 0.2834], ["Ga", 0.0, 0.0, 0.243], ["Ga", 0.25, 0.25, 0.243], ["Ga", 0.0, 0.5, 0.243], ["Ga", 0.25, 0.75, 0.243], ["Ga", 0.5, 0.0, 0.243], ["Ga", 0.75, 0.25, 0.243], ["Ga", 0.5, 0.5, 0.243], ["Ga", 0.75, 0.75, 0.243], ["P", 0.125, 0.375, 0.2025], ["P", 0.375, 0.125, 0.2025], ["P", 0.125, 0.875, 0.2025], ["P", 0.375, 0.625, 0.2025], ["P", 0.625, 0.375, 0.2025], ["P", 0.875, 0.125, 0.2025], ["P", 0.625, 0.875, 0.2025], ["P", 0.875, 0.625, 0.2025], ["Ga", 0.0, 0.25, 0.162], ["Ga", 0.25, 0.0, 0.162], ["Ga", 0.0, 0.75, 0.162], ["Ga", 0.25, 0.5, 0.162], ["Ga", 0.5, 0.25, 0.162], ["Ga", 0.75, 0.0, 0.162], ["Ga", 0.5, 0.75, 0.162], ["Ga", 0.75, 0.5, 0.162], ["P", 0.125, 0.125, 0.1215], ["P", 0.375, 0.375, 0.1215], ["P", 0.125, 0.625, 0.1215], ["P", 0.375, 0.875, 0.1215], ["P", 0.625, 0.125, 0.1215], ["P", 0.875, 0.375, 0.1215], ["P", 0.625, 0.625, 0.1215], ["P", 0.875, 0.875, 0.1215], ["Ga", 0.0033, 0.9989, 0.0807], ["Ga", 0.2519, 0.2483, 0.0807], ["Ga", 0.0049, 0.4952, 0.0781], ["Ga", 0.2582, 0.7422, 0.0793], ["Ga", 0.5017, 0.996, 0.0814], ["Ga", 0.7493, 0.2529, 0.0825], ["Ga", 0.4982, 0.4999, 0.0794], ["Ga", 0.758, 0.7438, 0.0836], ["P", 0.131, 0.3645, 0.0372], ["P", 0.3771, 0.1207, 0.0411], ["P", 0.1301, 0.8681, 0.0408], ["P", 0.3869, 0.6245, 0.0354], ["P", 0.6255, 0.3706, 0.0394], ["P", 0.8757, 0.1329, 0.0438], ["P", 0.6351, 0.8649, 0.0451], ["P", 0.8778, 0.6316, 0.0395], ["Ga", 0.0131, 0.2229, 0.9983], ["Ga", 0.2637, 0.9792, 0.0011], ["Ga", 0.9889, 0.7698, 0.9982], ["Ga", 0.2651, 0.4859, 0.9976], ["Ga", 0.5252, 0.2217, 0.0012], ["Ga", 0.7527, 0.9996, 0.0087], ["Ga", 0.527, 0.7565, 0.9962], ["Ga", 0.7403, 0.5117, 0.0034], ["O", 0.2316, 0.8799, 0.6973], ["O", 0.1183, 0.5782, 0.8211], ["O", 0.3732, 0.4242, 0.7059], ["B", 0.5823, 0.0761, 0.5353], ["O", 0.8451, 0.3452, 0.4947], ["B", 0.9831, 0.7533, 0.6381], ["O", 0.5915, 0.5312, 0.7461], ["O", 0.4659, 0.788, 0.4809], ["O", 0.5988, 0.8533, 0.95], ["B", 0.738, 0.2681, 0.8378], ["B", 0.0791, 0.362, 0.5968], ["O", 0.6995, 0.9273, 0.7954], ["O", 0.7224, 0.7125, 0.9141], ["B", 0.1837, 0.6105, 0.4607], ["O", 0.2988, 0.029, 0.4795], ["B", 0.6009, 0.415, 0.763], ["O", 0.2036, 0.0871, 0.7183], ["O", 0.8291, 0.1404, 0.516], ["O", 0.2124, 0.2086, 0.4501], ["O", 0.8934, 0.398, 0.428], ["O", 0.1786, 0.8357, 0.5761], ["O", 0.624, 0.0809, 0.9823], ["O", 0.595, 0.061, 0.7079], ["Ti", 0.5948, 0.7176, 0.5957], ["O", 0.2861, 0.1698, 0.6585], ["O", 0.2324, 0.0153, 0.613], ["O", 0.1977, 0.6584, 0.9047], ["O", 0.4705, 0.2058, 0.9482], ["B", 0.6405, 0.5311, 0.4571], ["B", 0.3206, 0.0754, 0.6351], ["B", 0.2011, 0.1726, 0.6892], ["O", 0.3779, 0.8497, 0.4186], ["O", 0.8886, 0.8804, 0.4229], ["B", 0.8574, 0.6141, 0.5961], ["O", 0.4592, 0.9841, 0.899], ["B", 0.2597, 0.9031, 0.5972], ["B", 0.7135, 0.202, 0.5805], ["O", 0.8411, 0.3708, 0.9035], ["O", 0.4098, 0.8853, 0.9853], ["O", 0.2003, 0.6202, 0.5657], ["O", 0.0508, 0.7504, 0.9485], ["O", 0.8429, 0.0441, 0.6656], ["B", 0.4496, 0.3597, 0.6805], ["O", 0.0496, 0.464, 0.6912], ["O", 0.3215, 0.7605, 0.5297], ["B", 0.1173, 0.8659, 0.6803], ["O", 0.963, 0.2727, 0.95], ["O", 0.9592, 0.321, 0.5964], ["O", 0.0635, 0.0634, 0.9806], ["O", 0.8611, 0.2456, 0.826], ["O", 0.5505, 0.8521, 0.7186], ["Ti", 0.2572, 0.4755, 0.5429], ["B", 0.1371, 0.6621, 0.9408], ["O", 0.1371, 0.3834, 0.6318], ["B", 0.1888, 0.3046, 0.8106], ["B", 0.682, 0.575, 0.7212], ["O", 0.9658, 0.003, 0.9208], ["B", 0.836, 0.4261, 0.4647], ["B", 0.8122, 0.2248, 0.487], ["O", 0.7589, 0.1938, 0.4516], ["O", 0.1188, 0.2644, 0.6914], ["O", 0.1101, 0.0151, 0.4473], ["O", 0.3942, 0.9973, 0.7264], ["B", 0.8029, 0.4002, 0.7379], ["O", 0.4991, 0.3681, 0.7799], ["O", 0.4628, 0.0634, 0.5231], ["O", 0.7816, 0.5015, 0.7142], ["O", 0.1598, 0.5746, 0.9683], ["B", 0.0392, 0.5158, 0.7978], ["O", 0.2625, 0.1448, 0.8704], ["B", 0.4686, 0.9214, 0.6204], ["B", 0.7361, 0.4208, 0.889], ["O", 0.2293, 0.326, 0.7732], ["Ti", 0.2917, 0.0046, 0.8966], ["Ti", 0.3552, 0.4293, 0.76], ["O", 0.7635, 0.5281, 0.4658], ["O", 0.3287, 0.3225, 0.9077], ["O", 0.1404, 0.3739, 0.5615], ["B", 0.8281, 0.8682, 0.4588], ["Ti", 0.7911, 0.0522, 0.8172], ["O", 0.6948, 0.3762, 0.8535], ["B", 0.2859, 0.2673, 0.874], ["O", 0.6031, 0.6019, 0.4246], ["O", 0.8995, 0.8481, 0.6393], ["O", 0.2825, 0.6998, 0.8412], ["B", 0.1015, 0.3699, 0.6705], ["O", 0.8491, 0.4484, 0.9695], ["B", 0.8844, 0.365, 0.9422], ["B", 0.872, 0.9677, 0.8959], ["O", 0.6708, 0.1656, 0.8336], ["O", 0.7384, 0.783, 0.4588], ["O", 0.8579, 0.9427, 0.4901], ["B", 0.2341, 0.7346, 0.5583], ["B", 0.7749, 0.9395, 0.7622], ["O", 0.8852, 0.9858, 0.8567], ["B", 0.7845, 0.0221, 0.51], ["B", 0.6742, 0.6095, 0.9314], ["B", 0.6966, 0.8311, 0.9251], ["O", 0.4416, 0.0372, 0.6345], ["O", 0.9532, 0.4409, 0.8156], ["O", 0.8576, 0.5044, 0.5768], ["O", 0.7612, 0.9273, 0.9111], ["B", 0.9227, 0.9495, 0.6623], ["O", 0.6779, 0.6858, 0.7037], ["O", 0.71, 0.3509, 0.7604], ["O", 0.2209, 0.8644, 0.8813], ["O", 0.2628, 0.3393, 0.8419], ["O", 0.5109, 0.2614, 0.697], ["O", 0.5588, 0.4545, 0.4744], ["O", 0.5805, 0.8697, 0.6211], ["B", 0.5944, 0.1719, 0.6883], ["O", 0.031, 0.9566, 0.6829], ["O", 0.4631, 0.3907, 0.6417], ["O", 0.3801, 0.4593, 0.5802], ["O", 0.6685, 0.9938, 0.5213], ["O", 0.3749, 0.8538, 0.6035], ["O", 0.502, 0.0598, 0.4536], ["O", 0.7743, 0.1155, 0.6029], ["B", 0.7671, 0.1136, 0.6434], ["O", 0.9594, 0.6498, 0.6167], ["B", 0.4495, 0.4798, 0.6131], ["B", 0.9759, 0.9969, 0.961], ["O", 0.0737, 0.2572, 0.8174], ["B", 0.5132, 0.9717, 0.7181], ["O", 0.6092, 0.1706, 0.5598], ["O", 0.2779, 0.7022, 0.4517], ["O", 0.6837, 0.193, 0.6607], ["B", 0.2386, 0.6151, 0.8153], ["O", 0.1734, 0.5441, 0.492], ["O", 0.3982, 0.3994, 0.4297], ["Ti", 0.4874, 0.0047, 0.9509], ["O", 0.3621, 0.4065, 0.5012], ["O", 0.537, 0.7353, 0.545], ["O", 0.3733, 0.375, 0.9748], ["O", 0.5168, 0.5872, 0.6167], ["O", 0.8928, 0.9186, 0.9822], ["O", 0.2948, 0.0382, 0.9497], ["O", 0.6665, 0.5047, 0.9098], ["B", 0.23, 0.7399, 0.8761], ["B", 0.8565, 0.3814, 0.5843], ["O", 0.6323, 0.6133, 0.971], ["O", 0.0469, 0.5279, 0.7573], ["O", 0.1132, 0.6123, 0.4252], ["B", 0.006, 0.4485, 0.7288], ["B", 0.4422, 0.76, 0.5209], ["B", 0.2764, 0.9849, 0.7149], ["B", 0.6646, 0.8023, 0.7182], ["B", 0.2059, 0.086, 0.4587], ["B", 0.4351, 0.4187, 0.4709], ["O", 0.0926, 0.7621, 0.6586], ["O", 0.7476, 0.3217, 0.5787], ["O", 0.7683, 0.8627, 0.7302], ["O", 0.8586, 0.0328, 0.7668], ["B", 0.422, 0.0519, 0.4848], ["O", 0.7556, 0.6866, 0.5929], ["B", 0.3774, 0.7847, 0.4536], ["O", 0.9199, 0.3589, 0.7387], ["B", 0.3863, 0.3005, 0.9426], ["B", 0.9644, 0.3166, 0.8197], ["O", 0.3088, 0.5705, 0.785]]}, "structure_after_r2scan": {"lattice_angstrom": [[10.9, 0.0, 0.0], [0.0, 10.9, 0.0], [0.0, 0.0, 33.648]], "sites_fractional": [["Ga", 0.9965, 0.9876, 0.4094], ["Ga", 0.2765, 0.2768, 0.4087], ["Ga", 0.9993, 0.5054, 0.3988], ["Ga", 0.2375, 0.7412, 0.3972], ["Ga", 0.4754, 0.9854, 0.4085], ["Ga", 0.7831, 0.267, 0.4053], ["Ga", 0.4943, 0.4972, 0.3948], ["Ga", 0.7238, 0.7374, 0.4088], ["P", 0.1316, 0.3746, 0.3652], ["P", 0.3737, 0.1283, 0.3665], ["P", 0.1182, 0.8772, 0.363], ["P", 0.3701, 0.6239, 0.3588], ["P", 0.6329, 0.3672, 0.3643], ["P", 0.8865, 0.1255, 0.3665], ["P", 0.6194, 0.8785, 0.3675], ["P", 0.8634, 0.6305, 0.3652], ["Ga", 0.0044, 0.2497, 0.3243], ["Ga", 0.2498, 0.0028, 0.3245], ["Ga", 0.9951, 0.749, 0.3239], ["Ga", 0.2457, 0.496, 0.3216], ["Ga", 0.5005, 0.245, 0.3242], ["Ga", 0.7506, 0.0012, 0.3263], ["Ga", 0.5031, 0.7556, 0.3235], ["Ga", 0.7501, 0.4999, 0.3236], ["P", 0.125, 0.125, 0.2834], ["P", 0.375, 0.375, 0.2834], ["P", 0.125, 0.625, 0.2834], ["P", 0.375, 0.875, 0.2834], ["P", 0.625, 0.125, 0.2834], ["P", 0.875, 0.375, 0.2834], ["P", 0.625, 0.625, 0.2834], ["P", 0.875, 0.875, 0.2834], ["Ga", 0.0, 0.0, 0.243], ["Ga", 0.25, 0.25, 0.243], ["Ga", 0.0, 0.5, 0.243], ["Ga", 0.25, 0.75, 0.243], ["Ga", 0.5, 0.0, 0.243], ["Ga", 0.75, 0.25, 0.243], ["Ga", 0.5, 0.5, 0.243], ["Ga", 0.75, 0.75, 0.243], ["P", 0.125, 0.375, 0.2025], ["P", 0.375, 0.125, 0.2025], ["P", 0.125, 0.875, 0.2025], ["P", 0.375, 0.625, 0.2025], ["P", 0.625, 0.375, 0.2025], ["P", 0.875, 0.125, 0.2025], ["P", 0.625, 0.875, 0.2025], ["P", 0.875, 0.625, 0.2025], ["Ga", 0.0, 0.25, 0.162], ["Ga", 0.25, 0.0, 0.162], ["Ga", 0.0, 0.75, 0.162], ["Ga", 0.25, 0.5, 0.162], ["Ga", 0.5, 0.25, 0.162], ["Ga", 0.75, 0.0, 0.162], ["Ga", 0.5, 0.75, 0.162], ["Ga", 0.75, 0.5, 0.162], ["P", 0.125, 0.125, 0.1215], ["P", 0.375, 0.375, 0.1215], ["P", 0.125, 0.625, 0.1215], ["P", 0.375, 0.875, 0.1215], ["P", 0.625, 0.125, 0.1215], ["P", 0.875, 0.375, 0.1215], ["P", 0.625, 0.625, 0.1215], ["P", 0.875, 0.875, 0.1215], ["Ga", 0.0003, 0.0013, 0.0811], ["Ga", 0.2474, 0.2523, 0.0805], ["Ga", 0.0024, 0.4971, 0.0784], ["Ga", 0.254, 0.7452, 0.0793], ["Ga", 0.4992, 0.9988, 0.0816], ["Ga", 0.7464, 0.2555, 0.0825], ["Ga", 0.4963, 0.5018, 0.0794], ["Ga", 0.7547, 0.7467, 0.0837], ["P", 0.1232, 0.366, 0.0362], ["P", 0.374, 0.125, 0.0419], ["P", 0.1235, 0.8716, 0.0405], ["P", 0.3813, 0.6269, 0.0359], ["P", 0.624, 0.3737, 0.0389], ["P", 0.8707, 0.1328, 0.0444], ["P", 0.6304, 0.8675, 0.0453], ["P", 0.8755, 0.6347, 0.04], ["Ga", 0.9993, 0.2256, 0.9973], ["Ga", 0.2606, 0.9831, 0.0026], ["Ga", 0.9794, 0.7757, 0.9981], ["Ga", 0.2584, 0.4898, 0.9979], ["Ga", 0.5184, 0.2273, 0.001], ["Ga", 0.7451, 0.0032, 0.0086], ["Ga", 0.5197, 0.7609, 0.997], ["Ga", 0.7368, 0.5186, 0.0034], ["O", 0.1813, 0.925, 0.7022], ["O", 0.0696, 0.6065, 0.8098], ["O", 0.3237, 0.4525, 0.7041], ["B", 0.5662, 0.0891, 0.537], ["O", 0.839, 0.3543, 0.4955], ["B", 0.9345, 0.7963, 0.6436], ["O", 0.5483, 0.5691, 0.7411], ["O", 0.4417, 0.7951, 0.4886], ["O", 0.5867, 0.8583, 0.9503], ["B", 0.7039, 0.2946, 0.8342], ["B", 0.0535, 0.3568, 0.5866], ["O", 0.6591, 0.9494, 0.7965], ["O", 0.7164, 0.7201, 0.9163], ["B", 0.1767, 0.6048, 0.4582], ["O", 0.2895, 0.0267, 0.4801], ["B", 0.5576, 0.4523, 0.7575], ["O", 0.1767, 0.1379, 0.7193], ["O", 0.8129, 0.1517, 0.5184], ["O", 0.2026, 0.2041, 0.4491], ["O", 0.8922, 0.4005, 0.4286], ["O", 0.1479, 0.8072, 0.5726], ["O", 0.6158, 0.0851, 0.9825], ["O", 0.5369, 0.0798, 0.7102], ["Ti", 0.5492, 0.7254, 0.6054], ["O", 0.1976, 0.164, 0.6492], ["O", 0.1751, 0.9923, 0.6087], ["O", 0.1713, 0.6583, 0.9018], ["O", 0.4614, 0.2094, 0.9481], ["B", 0.6353, 0.534, 0.457], ["B", 0.2482, 0.0632, 0.6327], ["B", 0.1535, 0.2005, 0.6854], ["O", 0.3749, 0.8476, 0.4223], ["O", 0.8772, 0.8796, 0.4247], ["B", 0.8217, 0.6321, 0.6055], ["O", 0.4465, 0.9908, 0.8992], ["B", 0.2168, 0.8812, 0.5954], ["B", 0.6828, 0.2319, 0.5819], ["O", 0.8039, 0.3665, 0.9038], ["O", 0.4032, 0.8908, 0.9867], ["O", 0.1466, 0.5919, 0.5602], ["O", 0.0375, 0.7514, 0.9487], ["O", 0.7868, 0.0819, 0.6728], ["B", 0.3914, 0.3751, 0.6804], ["O", 0.9953, 0.4905, 0.6773], ["O", 0.3042, 0.7099, 0.534], ["B", 0.0678, 0.9124, 0.685], ["O", 0.9269, 0.2761, 0.9522], ["O", 0.932, 0.327, 0.5817], ["O", 0.0484, 0.0686, 0.9783], ["O", 0.8226, 0.2726, 0.8199], ["O", 0.4978, 0.8733, 0.7238], ["Ti", 0.2383, 0.461, 0.5382], ["B", 0.1231, 0.6634, 0.9399], ["O", 0.0966, 0.3928, 0.6228], ["B", 0.1532, 0.3317, 0.815], ["B", 0.6295, 0.6065, 0.7122], ["O", 0.9455, 0.0117, 0.9188], ["B", 0.8326, 0.4318, 0.4646], ["B", 0.8025, 0.2346, 0.4888], ["O", 0.7497, 0.2024, 0.4533], ["O", 0.0898, 0.3067, 0.6884], ["O", 0.0976, 0.0118, 0.4503], ["O", 0.344, 0.0174, 0.738], ["B", 0.7494, 0.4305, 0.7256], ["O", 0.4595, 0.4087, 0.7775], ["O", 0.4479, 0.07, 0.5247], ["O", 0.7201, 0.5271, 0.7006], ["O", 0.1574, 0.5813, 0.9679], ["B", 0.9982, 0.5386, 0.785], ["O", 0.2373, 0.1504, 0.8731], ["B", 0.4129, 0.9201, 0.6266], ["B", 0.7071, 0.4319, 0.889], ["O", 0.1897, 0.3633, 0.7779], ["Ti", 0.2802, 0.0099, 0.8976], ["Ti", 0.3113, 0.4603, 0.7582], ["O", 0.7591, 0.5334, 0.4643], ["O", 0.3063, 0.3244, 0.911], ["O", 0.1326, 0.3454, 0.5552], ["B", 0.8112, 0.8764, 0.4601], ["Ti", 0.7514, 0.0757, 0.8166], ["O", 0.6667, 0.4016, 0.852], ["B", 0.2591, 0.2731, 0.8771], ["O", 0.5954, 0.6056, 0.4252], ["O", 0.8489, 0.8893, 0.6453], ["O", 0.2288, 0.7239, 0.837], ["B", 0.0601, 0.3958, 0.6611], ["O", 0.8383, 0.4732, 0.9643], ["B", 0.8573, 0.3726, 0.9413], ["B", 0.8477, 0.9855, 0.8944], ["O", 0.6347, 0.1923, 0.8319], ["O", 0.7213, 0.791, 0.4601], ["O", 0.8377, 0.957, 0.4899], ["B", 0.1983, 0.7015, 0.5567], ["B", 0.7287, 0.9614, 0.7619], ["O", 0.8519, 0.0181, 0.8559], ["B", 0.7675, 0.0343, 0.512], ["B", 0.6631, 0.6186, 0.9331], ["B", 0.6842, 0.8382, 0.9252], ["O", 0.3691, 0.0313, 0.6403], ["O", 0.9132, 0.4614, 0.8021], ["O", 0.848, 0.5243, 0.5873], ["O", 0.7411, 0.9366, 0.9096], ["B", 0.8707, 0.9913, 0.6682], ["O", 0.6261, 0.7203, 0.6967], ["O", 0.6628, 0.3845, 0.7515], ["O", 0.2015, 0.8699, 0.8868], ["O", 0.232, 0.349, 0.8463], ["O", 0.4381, 0.2717, 0.6988], ["O", 0.5549, 0.4573, 0.4751], ["O", 0.5281, 0.8782, 0.6312], ["B", 0.5299, 0.19, 0.6907], ["O", 0.9811, 0.0031, 0.6879], ["O", 0.4068, 0.3942, 0.6411], ["O", 0.3535, 0.4698, 0.5778], ["O", 0.6548, 0.0049, 0.5262], ["O", 0.3333, 0.844, 0.606], ["O", 0.4945, 0.0612, 0.4557], ["O", 0.7356, 0.1541, 0.609], ["B", 0.7131, 0.1481, 0.6486], ["O", 0.9179, 0.6925, 0.6225], ["B", 0.404, 0.4884, 0.6138], ["B", 0.9611, 0.0021, 0.9587], ["O", 0.0362, 0.29, 0.8218], ["B", 0.4584, 0.9923, 0.7242], ["O", 0.5883, 0.1915, 0.5586], ["O", 0.2703, 0.6991, 0.4532], ["O", 0.619, 0.2189, 0.6638], ["B", 0.1897, 0.6455, 0.8083], ["O", 0.1637, 0.5265, 0.4863], ["O", 0.3968, 0.3977, 0.4298], ["Ti", 0.4785, 0.01, 0.9513], ["O", 0.3593, 0.3976, 0.5007], ["O", 0.5131, 0.7463, 0.5528], ["O", 0.3674, 0.3753, 0.9769], ["O", 0.4597, 0.5985, 0.6234], ["O", 0.8812, 0.9214, 0.9808], ["O", 0.2873, 0.0428, 0.9508], ["O", 0.6442, 0.5171, 0.911], ["B", 0.1965, 0.7491, 0.8753], ["B", 0.8317, 0.4015, 0.5831], ["O", 0.6238, 0.622, 0.9731], ["O", 0.0067, 0.5506, 0.7446], ["O", 0.1088, 0.6155, 0.4228], ["B", 0.9568, 0.4766, 0.7157], ["B", 0.4194, 0.7507, 0.527], ["B", 0.2329, 0.0261, 0.7202], ["B", 0.6122, 0.8289, 0.7169], ["B", 0.1959, 0.0827, 0.4594], ["B", 0.4331, 0.4161, 0.4709], ["O", 0.0441, 0.8079, 0.664], ["O", 0.7168, 0.352, 0.5791], ["O", 0.7173, 0.8842, 0.7302], ["O", 0.813, 0.0544, 0.7656], ["B", 0.4117, 0.0531, 0.4862], ["O", 0.7061, 0.68, 0.6062], ["B", 0.366, 0.7851, 0.4577], ["O", 0.8668, 0.392, 0.7257], ["B", 0.3739, 0.3023, 0.9439], ["B", 0.9264, 0.3434, 0.8142], ["O", 0.2686, 0.6066, 0.7795]]}, "definitions": "The barrier for holes is the channel's valence edge less the insulator's, and that for electrons is the insulator's conduction edge less the channel's. By our own rule, the glass's valence edge passes over one filled level for every 20 anions, which in oxides usually puts it 0.2 to 0.7 eV under the highest, and with nitrogen can put it further. Its conduction edge passes over up to as many empty levels that are spread over fewer than ten atoms.", "run_times": ["r²SCAN and HSE06 on the channel's crystal in our DFT code (8 atoms): 15 s on 16 vCPUs (AMD EPYC).", "melt, quench and vibrations of the glass with PET-MAD, 6 runs (130 atoms): 2,050 to 2,421 s each on 4 vCPUs (Intel Xeon).", "r²SCAN relaxation of the glass in our DFT code, 6 runs (130 atoms): 234 to 874 s each on 16 vCPUs (AMD EPYC).", "levels of the glass in our DFT code, once with HSE06 and twice with dielectric-dependent PBE0, 6 runs (130 atoms): 256 to 439 s each on 16 vCPUs (AMD EPYC).", "melt and quench of the insulator on the channel with PET-MAD, 10 runs (248 atoms): 749 to 1,585 s each on 16 vCPUs (AMD EPYC, Intel Xeon).", "r²SCAN relaxation of the stack in our DFT code, 10 runs (248 atoms): 198 to 351 s each on 16 vCPUs (AMD EPYC, Intel Xeon)."]}